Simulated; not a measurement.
{"formula": "Ba3SnTeS4", "space_group": "Cmcm", "property": "effective masses", "method": {"name": "r²SCAN+rVV10 without spin–orbit coupling or phonons, as the bare bands' conductivity masses, averaged over each edge's carriers at 300 K", "program": "The DFT code and BoltzTraP2 26.3.1", "known_error": "In our tests against HSE06 with spin–orbit coupling, r²SCAN's mean masses were 8% off for the electrons of 12 semiconductors and 13% off for the holes of nine, which were mostly too light."}, "notes": ["A carrier's mass is the harmonic mean over directions.", "The distance to the next band is the least at one k-point, among the states within 0.1 eV of the edge.", "Spin–orbit coupling on its heavy atoms can change the masses markedly.", "Coordinates of k are in the reciprocal axes of the conventional cell.", "The remaining notes are on the crystal's structure and ground state.", "The gap in r²SCAN+rVV10 is typically 20 to 30% too narrow, by our tests.", "With spin–orbit coupling a gap in r²SCAN+rVV10 is usually too narrow, so it needn't be nearer the real one than the gap without."], "values": {"electron_mass_mₑ": 0.55, "electron_masses_by_direction_mₑ": {"along a": 0.35, "along c": 0.65, "along b": 0.9}, "electron_density_of_states_mass_mₑ": 0.59, "effective_density_of_conduction_states_at_300_K_per_cm3": 1.1e+19, "conduction_bottom_at": "zone-boundary point k = (0, 1, 0)", "distance_to_the_next_conduction_band_eV": 0.2, "hole_mass_mₑ": 1.2, "hole_masses_by_direction_mₑ": {"along a": 0.48, "along b": 3.3, "along c": 26}, "hole_density_of_states_mass_mₑ": 3.5, "effective_density_of_valence_states_at_300_K_per_cm3": 1.6e+20, "valence_top_at": "Γ", "distance_to_the_next_valence_band_eV": 0.0}, "structure": {"cell": {"a": 6.968, "b": 16.442, "c": 9.795}, "sites": [["Ba", "4c", 0, 0.0498, 0.25], ["Ba", "8f", 0, 0.3456, 0.0164], ["Sn", "4c", 0, 0.8162, 0.25], ["Te", "4c", 0, 0.504, 0.25], ["S", "8f", 0, 0.1068, 0.5475], ["S", "8g", 0.2264, 0.2313, 0.25]], "relaxed_in": "r²SCAN+rVV10", "starting_structure": "a calculated one from the Open Quantum Materials Database"}, "ground_state": {"method": "r²SCAN+rVV10", "program": "dft", "energy_above_hull_meV_per_atom": 10, "magnetic_order": "none"}, "run_times": {"this_property": ["r²SCAN+rVV10 single point with band energies, 6 runs (18 atoms, 24 k-points): from 12 s (bands at 28 k-points) to 55 s (bands at 320 k-points) on 16 vCPUs (AMD EPYC), summing to 3.4 min.", "r²SCAN+rVV10 single point with band energies (18 atoms, 24 k-points, bands at 1 k-point): 18 s on 4 vCPUs (AMD EPYC).", "BoltzTraP2, band interpolation and Boltzmann transport (18 atoms, 7 bands, 591 irreducible k-points): 10 s on 4 vCPUs (Intel Xeon).", "Together these used 55 vCPU-minutes."]}}